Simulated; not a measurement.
{"material": "amorphous AlN", "defect": "Te in place of Al", "method": "These results are calculated by density functional theory, in the hybrid HSE06 unless a key names another functional. The film is modelled by 6 periodic cells, with no surface, which were chosen from 12 for a low energy and a wide gap. First the learned potential PET-MAD-S 1.6 quenched them from the melt at about 100 K/ps, with springs to keep hot anions from pairing. r²SCAN then aged each by keeping whichever of over 100 local disturbances lowered it, and r²SCAN+rVV10 relaxed it to zero stress. Plain r²SCAN then relaxed its atoms once more. Each site is a random Al atom of a cell. The film only relaxes about the defect, and isn't melted or annealed with it, so an impurity that was there during growth may be bonded otherwise. Our plane-wave PAW DFT code relaxed each charge at fixed volume and spin, first in r²SCAN (500 eV) from distorted starts and from the neighbouring charges' structures, and then in HSE06 (450 eV) from the best of those, at the k-point (¼, ¼, ¼), with Γ too for the band edges. Spin–orbit coupling and zero-point motion are left out. Charged cells have Kumagai and Oba's correction, and vertical levels that of Gake et al., both in our own code, with the film's dielectric constants from perturbation theory in r²SCAN, at Γ in one to three of its cells.", "known_error": "In our tests, mostly on vacancies, H and main-group guests in oxides and nitrides, a site's thermodynamic level in HSE06 moved by 0.05 eV in VASP at the same structures (root mean square), by 0.2 in a cell four times as large, and by 0.2 with 60% more starts, which moved a mean of six sites by 0.1. Most hardly moved, and a few by 1 eV or more. Those starts moved HSE06's vertical levels by 0.4 eV, and formation energies in both HSE06 and r²SCAN by 0.2, apart from two sites in Si₃N₄. Where we compared them, HSE06's gaps of such cells lay from about 1.5 eV under measured ones (SiO₂ and AlN) to about 1 over (Nb₂O₅), so whether a level near an edge is in a real film's gap isn't settled.", "check_against_measurements": "We found no measured level of an identified defect in an amorphous nitride. In HSE06, eleven vertical levels in amorphous oxides were 0.9 eV from measured absorption, photoemission and detrapping energies (root mean square), which misses our bar of 0.6, though an absorption also has the attraction that these leave out. The error in a change was 1.2 eV, against 2.1 for predicting none. HSE06's thermodynamic levels in two silicate glasses failed against redox potentials in melts: under 80% of pairs were in order, and changes were worse than predicting none. A melt compensates each charge and these cells don't, and the errors follow the defect's charge, by about 1 eV for each unit.", "definitions": "A level is the Fermi level at which two relaxed charges are equal in energy, whatever barrier lies between them. A vertical level keeps the atoms of its first charge, and has no attraction between electron and hole. Each method's edges are its own highest filled and lowest empty levels of the same cell with nothing added. They can be tail states, and they and the film's own traps can lie on the miscoordinated atoms that a fast quench leaves. U is the level at which a charge gains an electron less that at which it loses one. It is given only at sites where every carrier is on or beside the defect, and the spin on the Te changes in both steps with no bond between anions made or broken, so its mean needn't be the difference of the mean levels. A carrier counts as spread if under about half of it lies in a sphere of 15 atoms' volume. So small a cell can't hold a shallow, hydrogen-like state. A state with no unpaired electron is spin-restricted. Each method has its own state of each charge, which is the lowest that it found, except that one with a spread carrier has to be 0.7 eV lower to count, and one with a carrier trapped elsewhere 0.5 eV. Charges that weren't tried can be lower, as the film itself can trap further carriers. A bond is any contact within 0.45 Å of the covalent radii's sum that no third atom bridges at over 80°. Formation energies have the Fermi level at the method's own valence edge, and exchange atoms with trigonal Te and fcc Al. They leave out what the glass itself gained, where undoing the defect shows a gain. If the Te held all the change, its formal valence would be the charge plus 3. An atom's spin or share is that in its Voronoi cell.", "charges_tried": ["+3", "+2", "+1", "0"], "site": "3 of 6", "place_angstrom": [9.73, 3.55, 8.34], "bonds_of_the_Al_that_was_there_in_r2scan": "N at 1.82, N at 1.92, N at 1.94, N at 1.97 Å", "the_host_cells_atoms_by_number_of_bonds_in_r2scan": {"Al": {"4": 52, "5": 2}, "N": {"3": 3, "4": 48, "5": 3}}, "structure_before_relaxing_made_from_the_r2scan_host": {"lattice_angstrom": [[10.705, 0.008, -0.05], [0.007, 10.596, -0.036], [-0.052, -0.034, 10.426]], "positions_angstrom": {"Al1": [0.18, 5.6, 6.19], "Al2": [9.74, 8.95, 0.03], "Al3": [0.81, 7.41, 4.49], "Al4": [8.64, 6.79, 5.51], "Al5": [7.85, 10.58, 8.71], "Al6": [9.98, 5.23, 3.28], "Al7": [3.62, 3.82, 0.92], "Al8": [7.0, 4.4, 2.62], "Al9": [1.84, 9.58, 0.05], "Al10": [10.07, 8.92, 7.12], "Al11": [5.59, 8.86, 8.34], "Al12": [6.46, 2.64, 7.84], "Al13": [5.96, 7.33, 3.9], "Al14": [3.19, 8.7, 2.7], "Al15": [0.47, 6.68, 9.17], "Al16": [4.3, 9.15, 5.43], "Al17": [2.91, 1.41, 4.51], "Al18": [7.41, 5.04, 7.98], "Al19": [2.12, 4.31, 3.84], "Al20": [-0.01, 2.29, 3.28], "Al21": [10.33, 1.39, 9.77], "Al22": [5.8, 7.03, 6.64], "Al23": [6.03, 1.78, 0.34], "Al24": [1.86, 9.56, 5.66], "Al25": [4.44, 5.4, 8.62], "Al26": [6.27, 4.8, 10.29], "Al27": [8.94, 8.24, 2.96], "Al28": [2.64, 1.92, 9.81], "Al29": [7.32, 9.58, 5.58], "Al30": [3.19, 8.3, 8.06], "Al31": [1.85, 4.06, 8.41], "Al32": [8.57, 0.94, 3.85], "Al33": [0.53, 4.23, 0.77], "Al34": [9.81, 0.95, 6.47], "Al35": [3.13, 6.24, 6.01], "Al36": [1.28, 0.94, 7.89], "Al37": [5.68, 10.45, 3.06], "Al38": [5.76, 1.91, 4.73], "Al39": [8.4, 3.54, 5.39], "Al40": [3.64, 7.24, 0.07], "Al41": [3.62, 3.23, 6.63], "Al42": [4.62, 9.96, 0.2], "Al43": [8.93, 6.2, 0.75], "Al44": [4.25, 5.97, 2.02], "Al45": [0.58, 10.03, 2.76], "Al46": [4.13, 0.78, 7.37], "Al47": [8.62, 3.26, 1.11], "Al48": [0.91, 7.22, 1.64], "Al49": [5.06, 4.71, 4.13], "Al50": [3.23, 1.11, 2.06], "Al51": [6.83, 8.67, 0.51], "Al52": [8.11, 7.39, 8.66], "Al53": [8.48, 0.32, 1.46], "N54": [9.85, 3.17, 10.23], "N55": [0.58, 10.27, 6.71], "N56": [6.72, 3.4, 0.99], "N57": [0.59, 3.99, 2.74], "N58": [9.0, 1.91, 2.27], "N59": [4.45, 5.41, 0.15], "N60": [7.79, 5.81, 9.69], "N61": [6.46, 10.6, 1.27], "N62": [7.19, 8.9, 9.14], "N63": [4.9, 6.19, 5.27], "N64": [6.61, 1.32, 9.07], "N65": [4.46, 1.24, 3.45], "N66": [10.4, 7.02, 3.04], "N67": [0.54, 9.0, 1.15], "N68": [2.75, 3.11, 5.08], "N69": [5.2, 2.13, 6.54], "N70": [2.11, 7.81, 9.44], "N71": [4.82, 8.82, 3.64], "N72": [5.82, 8.92, 6.45], "N73": [8.43, 8.01, 1.15], "N74": [1.66, 8.97, 3.89], "N75": [5.11, 8.23, 0.43], "N76": [7.69, 7.96, 4.39], "N77": [6.9, 0.4, 4.43], "N78": [9.37, 5.09, 5.05], "N79": [5.91, 5.89, 2.78], "N80": [3.18, 10.01, 1.32], "N81": [4.1, 2.0, 0.57], "N82": [2.02, 3.67, 10.25], "N83": [10.42, 1.91, 7.93], "N84": [4.74, 7.16, 8.19], "N85": [9.12, 0.07, 10.19], "N86": [3.3, 0.11, 5.81], "N87": [2.81, 7.11, 1.82], "N88": [0.28, 5.02, 7.99], "N89": [6.64, 3.56, 4.31], "N90": [1.51, 1.14, 3.07], "N91": [8.14, 3.51, 7.27], "N92": [2.87, 8.1, 6.28], "N93": [10.35, 7.49, 5.97], "N94": [7.57, 6.6, 7.03], "N95": [9.39, 10.05, 2.99], "N96": [3.17, 4.89, 7.42], "N97": [8.66, 4.9, 2.04], "N98": [3.66, 4.38, 2.74], "N99": [1.35, 0.59, 9.76], "N100": [5.85, 4.27, 8.54], "N101": [9.58, 2.03, 4.94], "N102": [4.12, 9.98, 8.68], "N103": [2.76, 2.12, 7.95], "N104": [9.89, 8.01, 8.79], "N105": [0.11, 6.04, 0.43], "N106": [8.57, 10.18, 6.89], "N107": [1.65, 5.79, 4.98], "Te108": [9.73, 3.55, 8.34]}}, "gap_in_hse06_ev": 3.42, "gap_in_r2scan_ev": 2.65, "levels": [{"charges": "+3/+2", "above_valence_edge_in_hse06_ev": -0.36, "below_conduction_edge_in_hse06_ev": 3.79, "above_valence_edge_in_r2scan_ev": -1.0, "notes_on_hse06": ["Here it lies below the valence edge, so charge +3 is at best metastable."]}, {"charges": "+2/+1", "above_valence_edge_in_hse06_ev": 0.2, "below_conduction_edge_in_hse06_ev": 3.23, "above_valence_edge_in_r2scan_ev": -0.36}, {"charges": "+1/0", "above_valence_edge_in_hse06_ev": 1.8, "below_conduction_edge_in_hse06_ev": 1.62, "above_valence_edge_in_r2scan_ev": 1.14}], "vertical_levels": [{"from_charge": "+3", "to_charge": "+2", "above_valence_edge_in_hse06_ev": 0.69, "below_conduction_edge_in_hse06_ev": 2.73}, {"from_charge": "+2", "to_charge": "+1", "above_valence_edge_in_hse06_ev": 0.98, "below_conduction_edge_in_hse06_ev": 2.44}, {"from_charge": "+1", "to_charge": "0", "above_valence_edge_in_hse06_ev": 3.21, "below_conduction_edge_in_hse06_ev": 0.22}, {"from_charge": "0", "to_charge": "+1", "above_valence_edge_in_hse06_ev": 0.53, "below_conduction_edge_in_hse06_ev": 2.89}], "u_by_charge_in_hse06_ev": {"+2": 0.56, "+1": 1.61}, "states_in_hse06": [{"charge": "+3", "unpaired_electrons": 0, "formation_energy_in_r2scan_ev": 6.97, "correction_included_in_hse06_ev": 2.41, "bonds_of_the_added_Te": "N at 1.90, N at 1.95, N at 1.97, N at 1.97 Å", "other_minima": [{"uncorrected_energy_over_this_in_hse06_ev": -0.3, "unpaired_electrons": 2, "carriers": "some trapped elsewhere in the film"}], "unpaired_electrons_tried_in_either_method": [0, 2], "starts": {"HSE06": 2, "r²SCAN": 13}, "largest_force_ev_per_angstrom": 0.023, "relaxed_positions_of_atoms_that_moved_over_0.15_angstrom": {"Al15": [0.55, 6.82, 9.27], "Al21": [10.37, 1.25, 9.85], "Al31": [1.98, 4.0, 8.45]}}, {"charge": "+2", "unpaired_electrons": 1, "carriers": "on or beside the defect", "lowest_of_the_charges_tried_at_fermi_levels": "below 0.20 eV", "formation_energy_in_r2scan_ev": 5.96, "correction_included_in_hse06_ev": 1.23, "bonds_of_the_added_Te": "N at 1.94, N at 2.05, N at 2.06, N at 2.11 Å", "atoms_with_most_spin": [{"atom": "N91", "spin": 0.29, "from_the_added_atom_angstrom": 2.1, "bonds": "Al at 1.90, Al at 1.90, Al at 1.98, Te at 2.11 Å"}, {"atom": "N54", "spin": 0.2, "from_the_added_atom_angstrom": 2.1, "bonds": "Al at 1.87, Al at 1.91, Al at 1.96, Te at 2.05 Å"}, {"atom": "Te108", "spin": 0.19}, {"atom": "N88", "spin": 0.14, "from_the_added_atom_angstrom": 2.1, "bonds": "Al at 1.91, Al at 1.94, Te at 2.06, Al at 2.19 Å"}], "unpaired_electrons_tried_in_either_method": [1], "starts": {"HSE06": 1, "r²SCAN": 17}, "largest_force_ev_per_angstrom": 0.035, "relaxed_positions_of_atoms_that_moved_over_0.15_angstrom": {"Al21": [10.37, 1.28, 9.86], "N54": [9.96, 3.07, 10.38], "N91": [7.98, 3.48, 7.12], "Te108": [9.62, 3.67, 8.44]}}, {"charge": "+1", "unpaired_electrons": 0, "carriers": "on or beside the defect", "lowest_of_the_charges_tried_at_fermi_levels": "above 0.20 eV and below 1.80 eV", "formation_energy_in_r2scan_ev": 5.6, "correction_included_in_hse06_ev": 0.46, "bonds_of_the_added_Te": "N at 1.97, N at 2.08, N at 2.10, N at 2.23, Al at 2.65 Å", "unpaired_electrons_tried_in_either_method": [0, 2], "starts": {"HSE06": 2, "r²SCAN": 21}, "largest_force_ev_per_angstrom": 0.024, "relaxed_positions_of_atoms_that_moved_over_0.15_angstrom": {"Al18": [7.32, 4.97, 7.82], "Al21": [10.34, 1.28, 9.9], "Al39": [8.35, 3.51, 5.24], "Al42": [4.87, 9.84, 0.35], "Al51": [6.86, 7.85, 0.25], "Al53": [8.33, 0.22, 1.46], "N54": [9.98, 3.05, 10.42], "N60": [7.56, 6.08, 9.86], "N61": [6.36, 10.75, 1.31], "N75": [5.13, 8.06, 0.59], "N83": [10.28, 1.96, 8.01], "N88": [0.42, 5.0, 7.95], "N91": [7.94, 3.38, 7.02], "Te108": [9.57, 3.73, 8.5]}}, {"charge": "0", "unpaired_electrons": 1, "carriers": "on or beside the defect", "lowest_of_the_charges_tried_at_fermi_levels": "above 1.80 eV", "formation_energy_in_r2scan_ev": 6.74, "bonds_of_the_added_Te": "N at 1.99, N at 2.14, N at 2.18, Al at 2.60 Å", "atoms_with_most_spin": [{"atom": "Te108", "spin": 0.39}, {"atom": "N88", "spin": 0.22, "from_the_added_atom_angstrom": 2.6, "bonds": "Al at 1.82, Al at 1.83, Al at 1.86 Å"}, {"atom": "N83", "spin": 0.13, "from_the_added_atom_angstrom": 2.0, "bonds": "Al at 1.88, Al at 1.92, Al at 1.95, Te at 1.99 Å"}], "other_minima": [{"uncorrected_energy_over_this_in_hse06_ev": 0.1, "unpaired_electrons": 1}], "unpaired_electrons_tried_in_either_method": [1], "starts": {"HSE06": 2, "r²SCAN": 27}, "largest_force_ev_per_angstrom": 0.023, "relaxed_positions_of_atoms_that_moved_over_0.15_angstrom": {"Al21": [10.32, 1.26, 9.95], "Al31": [1.95, 4.23, 8.44], "Al39": [8.38, 3.51, 5.25], "Al42": [4.88, 9.84, 0.35], "Al51": [6.88, 7.85, 0.24], "Al53": [8.31, 0.22, 1.48], "N54": [9.99, 3.03, 10.43], "N60": [7.58, 6.08, 9.86], "N61": [6.35, 10.77, 1.32], "N75": [5.15, 8.07, 0.6], "N83": [10.15, 1.75, 8.07], "N88": [0.64, 5.4, 7.95], "N91": [7.89, 3.35, 7.0], "Te108": [9.54, 3.61, 8.42]}}]}